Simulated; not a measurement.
{"formula": "Ba3ErRu2O9", "space_group": "P6_3/mmc", "property": "dielectric response", "method": {"name": "r²SCAN finite displacements for the vibrations and the Born charges, by forces and Berry phases, and HSE06 perturbation theory for the electronic permittivity, at 0 K, in its magnetic order", "program": "our DFT code", "known_error": "In our tests of this method on magnetic insulators in which HSE06 gave a value, most of them with a U, the electronic permittivity was typically 5% from the measured one (12 crystals, whose mean errors reached 10%), and the static one typically 7% (15, many measured at room temperature, whose mean errors reached 21%), but no tested crystal had 4f in the core or had a moment on a 4d or 5d metal."}, "notes": ["Perturbation theory here doesn't take r²SCAN with spin, so the electronic permittivity is HSE06's, on the same structure.", "The indices and the reflectance, at normal incidence, hold well below the gap and above the vibrations, and the polarisability is by Clausius and Mossotti's relation. A single permittivity is a mean over directions, and the single index and the reflectance follow from the mean electronic permittivity. The principal indices are listed lowest first, and the birefringence is their spread.", "Tensors have x along a and y in the plane of a and b, and a Born tensor is that of the atom at its site's listed position, with a row for each direction of the field. An element's sites are numbered in the structure's order.", "The listed frequencies are harmonic, at Γ and transverse, with each degenerate set given once. Stability away from Γ wasn't calculated.", "The remaining notes are on the crystal's structure and ground state.", "Er is calculated as trivalent, with its 4f electrons held in the core, so their moment and levels are left out. Its PAW file is pslibrary's, regenerated with an added f projector that was set by agreement with VASP.", "r²SCAN can choose the wrong magnetic order, or give one to a crystal that really has none."], "caution": "Some of these results are doubtful; see the notes after them.", "values": {"static_permittivity": 23.6, "electronic_permittivity": 5.62, "ionic_permittivity": 18.0, "refractive_index": 2.37, "principal_refractive_indices": [2.184, 2.184, 2.705], "birefringence": 0.521, "reflectance_below_the_gap": 0.165, "electronic_polarisability_Å3_per_formula_unit": 31.3, "static_permittivity_tensor": [[20.4, 0, 0], [0, 20.4, 0], [0, 0, 29.9]], "electronic_permittivity_tensor": [[4.77, 0, 0], [0, 4.77, 0], [0, 0, 7.32]], "born_charges_e": [{"site": "Ba1", "mean": 2.55, "tensor": [[3.03, 0, 0], [0, 3.03, 0], [0, 0, 1.58]]}, {"site": "Ba2", "mean": 2.97, "tensor": [[2.89, 0, 0], [0, 2.89, 0], [0, 0, 3.12]]}, {"site": "Er", "mean": 5.93, "tensor": [[5.43, 0, 0], [0, 5.43, 0], [0, 0, 6.93]]}, {"site": "Ru", "mean": 4.45, "tensor": [[4.08, 0, 0], [0, 4.08, 0], [0, 0, 5.21]]}, {"site": "O1", "mean": -2.15, "tensor": [[-1.63, 0, 0], [0, -2.7, 0], [0, 0, -2.12]]}, {"site": "O2", "mean": -2.81, "tensor": [[-1.74, 0, 0], [0, -3.56, -1.43], [0, -2.03, -3.13]]}], "infrared_active_frequencies_cm-1": [74, 93, 110, 112, 177, 185, 204, 283, 326, 351, 463, 523, 604, 632], "permittivity_that_each_adds": [2.79, 0.57, 1.01, 4.26, 2.52, 1.71, 0.7, 0.59, 0.88, 0.23, 0.57, 0.68, 0.88, 0.58], "other_optical_frequencies_cm-1": [54, 65, 66, 69, 80, 84, 88, 104, 106, 107, 109, 124, 132, 145, 148, 152, 172, 182, 197, 240, 252, 258, 258, 287, 289, 298, 323, 331, 352, 360, 394, 401, 401, 403, 502, 524, 584, 597, 599, 601, 619, 724, 790, 796], "highest_polar_longitudinal_frequency_cm-1": 733}, "structure": {"cell": {"a": 5.895, "c": 14.387}, "sites": [["Ba", "2b", 0, 0, 0.25], ["Ba", "4f", "1/3", "2/3", 0.0967], ["Er", "2a", 0, 0, 0], ["Ru", "4f", "1/3", "2/3", 0.6612], ["O", "6h", 0.5111, 0.0222, 0.25], ["O", "12k", 0.175, 0.35, 0.5877]], "relaxed_in": "r²SCAN", "starting_structure": "a measured one from the Crystallography Open Database"}, "ground_state": {"method": "r²SCAN", "program": "our DFT code", "energy_above_hull_meV_per_atom": 0, "magnetic_order_without_4f_moments": "antiferromagnetic"}, "notes_on_the_results": {"notes": ["Of the 18.0 that the ions add to the mean permittivity, 4.26 comes from the vibration at 112 cm⁻¹ (kinetic energy 63% Ba, 14% O and 12% Ru), 2.79 from that at 74 cm⁻¹ (75% Ba and 11% Er) and 2.52 from that at 177 cm⁻¹ (45% Er, 38% O and 15% Ru). The polar vibrations' mean frequency, weighted by what each adds and taken over inverse squares, is 124 cm⁻¹.", "The lowest optical vibration's kinetic energy is 38% Ba, 28% Er, 20% O and 14% Ru, and the highest one's 96% O.", "Where the gap without exact exchange is narrow or closed, as it is here, HSE06's electronic permittivity can be far off.", "Whether it has a gap depends on its magnetic state, since it is a metal in at least one other that was tried.", "The structure's symmetry forbids piezoelectricity.", "For comparison, the crystal was relaxed again and calculated wholly in PBEsol, with a U of 3.5 eV on Ru. Its volume there is 1.9% smaller. Its gap on the k-mesh is then 0.89 eV. That gives a mean electronic permittivity of 7.46 and a static one of 29.8, with the lowest vibration at 31 cm⁻¹. That relaxation, and any run in PBEsol with phonons or Berry phases, count in this record's times, but not in its values.", "The remaining notes are on the crystal's structure and ground state.", "Without a U, the gap in r²SCAN of a compound with moments on an open d shell can be several times too narrow.", "The ground state leaves out spin–orbit coupling, which is strong on Ru, and can change or remove the moments, and with them the order and any gap."]}, "run_times": {"this_property": ["Our DFT code, r²SCAN finite-difference Γ-point phonons with their ground state (30 atoms, 81 k-points, spin-polarised): 23 min on 16 vCPUs (AMD EPYC).", "Our DFT code, r²SCAN single point with Berry-phase polarisation, 15 runs (30 atoms, 147 k-points, spin-polarised): 23 s to 1.9 min each on 16 vCPUs (AMD EPYC), summing to 16 min.", "Our DFT code, HSE06 single point (30 atoms, 32 k-points, spin-polarised): 7.3 min on 16 vCPUs (AMD EPYC).", "Our DFT code, HSE06 DFPT permittivity and Born charges with their ground state (30 atoms, 32 k-points, spin-polarised): 42 min on 32 vCPUs (AMD EPYC).", "Our DFT code, PBEsol+U single point (30 atoms, 32 k-points, spin-polarised): 44 s on 4 vCPUs (AMD EPYC).", "Our DFT code, PBEsol+U single point, 2 runs (30 atoms, spin-polarised): 29 s (147 k-points) and 50 s (192 k-points) on 16 vCPUs (AMD EPYC).", "Our DFT code, PBEsol+U relaxation (30 atoms, 50 k-points, spin-polarised, 7 steps): 2.2 min on 16 vCPUs (AMD EPYC).", "Our DFT code, PBEsol+U single point with band energies, 2 runs (30 atoms, 147 k-points, spin-polarised): 67 s (bands at 31 k-points) and 83 s (bands at 47 k-points) on 16 vCPUs (AMD EPYC).", "Our DFT code, PBEsol+U DFPT Γ-point phonons, permittivity and Born charges with their ground state (30 atoms, 81 k-points, 384-point k-mesh for the field's response in a reduced basis, spin-polarised): 47 min on 32 vCPUs (AMD EPYC).", "Together these used 61 vCPU-hours."]}}